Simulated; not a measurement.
{"formula": "K2S2", "space_group": "P-62m", "property": "Bader charges", "method": {"name": "r²SCAN+rVV10, with Bader's analysis of the density", "program": "our DFT code", "known_error": "In our tests on over 100 crystals, our DFT code's and VASP's mean charges of an element differed by 0.01 e in the median, and by about 0.3 e at most, in perchlorates, where our DFT code's match a calculation with all the electrons."}, "notes": ["A Bader charge is not an oxidation state: in a salt it's usually smaller, and in an alloy it also counts how the atoms share the space.", "Our own script averages the atoms' charges, and gives any maximum of the density on a bond between two like atoms of a non-metal or metalloid to those atoms.", "The remaining notes are on the crystal's structure and ground state.", "The gap in r²SCAN+rVV10 is typically 20 to 30% too narrow, by our tests."], "structure": {"cell": {"a": 8.45, "c": 5.779}, "sites": [["K", "3f", 0.3074, 0, 0], ["K", "3g", 0.6422, 0, 0.5], ["S", "2e", 0, 0, 0.3164], ["S", "4h", "1/3", "2/3", 0.185]], "relaxed_in": "r²SCAN+rVV10", "starting_structure": "a calculated one from the Materials Project"}, "values": {"mean_charges_e": {"K": 0.8, "S": -0.8}, "mean_basin_volumes_Å3": {"K": 22.4, "S": 35.8}}, "ground_state": {"method": "r²SCAN+rVV10", "program": "our DFT code", "energy_above_hull_meV_per_atom": 0, "magnetic_order": "none"}, "notes_on_the_results": {"notes": ["The basins leave out 2% of the cell, where the density is under 0.001 electrons per bohr³."]}, "run_times": {"this_property": ["Our DFT code, r²SCAN+rVV10 single point with Bader charges (12 atoms, 175 k-points): 22 s on 4 vCPUs (AMD EPYC)."]}}